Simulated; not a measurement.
{"formula": "La2FeGa6", "space_group": "Fm-3m", "property": "plasma frequency and Fermi velocity", "method": {"name": "r²SCAN", "program": "The DFT code and BoltzTraP2 26.3.1", "known_error": "In our tests on 28 metals, its plasma frequencies missed the measured ones by 13% in the median and were mostly too high, most of all in the magnets Fe and FeSn, at 1.7 and 2.6 times the measured."}, "notes": ["BoltzTraP2 interpolated the bands from 120 irreducible k-points. The sums over the Fermi surface are at 300 K, without spin–orbit coupling. The plasma frequency is Drude's, unscreened. All electrons are taken to have one mean free path λ, which isn't calculated. Correlations that make electrons heavier are left out.", "These are the figures of the magnetic order that is given, and can change much with that order.", "The remaining notes are on the crystal's structure and ground state.", "r²SCAN puts the magnetic metals Cr, Fe and Co too low in energy beside many of their compounds, so one that has been made can seem unstable, most of all where that element is among its competing phases.", "r²SCAN can give a metal moments that are too large, or that the real one lacks, and can choose the wrong order."], "structure": {"cell": {"a": 8.969}, "sites": [["La", "8c", 0.25, 0.25, 0.25], ["Fe", "4a", 0, 0, 0], ["Ga", "24e", 0.2836, 0, 0]], "relaxed_in": "r²SCAN", "starting_structure": "a guess, made by putting other elements into a known structure and scaling its cell"}, "values": {"plasma_frequency_eV": 4.12, "rms_fermi_velocity_1e5_m_per_s": 6.4, "resistivity_times_mean_free_path_1e-16_ohm_m2": 20.2, "spin_polarisation_of_current_percent": 5}, "ground_state": {"method": "r²SCAN", "program": "dft", "energy_above_hull_meV_per_atom": 59, "magnetic_order": "ferromagnetic"}, "notes_on_the_results": {"notes": ["The mean plasma frequency is 2.99 eV for the majority spin and 2.83 eV for the minority spin, which add in squares. In these sums the two spins have 0.14 and 0.18 states per eV and atom, with root-mean-square velocities of 7.10 and 5.82 × 10⁵ m/s. With one relaxation time, the current's spin polarisation is 5%, in favour of the majority spin."]}, "run_times": {"this_property": ["r²SCAN single point with band energies (9 atoms, 8×8×8 k-mesh, bands at 22 k-points, spin-polarised): 17 s on 4 vCPUs (AMD EPYC).", "r²SCAN single point with band energies, 4 runs (9 atoms, 8×8×8 k-mesh, spin-polarised): from 17 s (bands at 120 k-points) to 32 s (bands at 320 k-points) on 16 vCPUs, summing to 98 s.", "BoltzTraP2, band interpolation and Boltzmann transport, 3 runs (9 atoms): from 7 s (7 bands, 22 irreducible k-points) to 11 s (8 bands, 120 irreducible k-points) on 4 vCPUs (AMD EPYC), summing to 28 s.", "Together these used 29 vCPU-minutes."]}}